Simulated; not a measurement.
{"material": "Si₀.₇₈₁₂₅Ge₀.₂₁₈₇₅/Si₀.₉₆₈₇₅Ge₀.₀₃₁₂₅ on Si₀.₉₃₇₅Ge₀.₀₆₂₅(001)", "family": "junctions of silicon, germanium and tin", "design": {"substrate": "Si0.9375Ge0.0625", "face": "001", "first": "Si0.78125Ge0.21875", "second": "Si0.96875Ge0.03125"}, "junction": "Si₀.₇₈₁₂₅Ge₀.₂₁₈₇₅/Si₀.₉₆₈₇₅Ge₀.₀₃₁₂₅ on Si₀.₉₃₇₅Ge₀.₀₆₂₅(001)", "substrate": "Si0.9375Ge0.0625", "face": "001", "method": "VASP. Each layer is strained to the substrate's lattice and relaxed in r²SCAN+rVV10. Its band edges are HSE06's, plus the shift that spin–orbit coupling gives the valence edge in r²SCAN. A superlattice of the two, relaxed in r²SCAN, lines them up. An alloy's conduction edge is the centre of its lowest unfolded valley. Its valence edge comes from the centre of its cell's three top levels, split again by the standard three-band formula, with its parents' calculated splitting under this strain and the cell's own strength of spin–orbit coupling.", "check_against_measurements": {"summary": "Against 19 measured junctions on (001), the barrier for holes missed by 0.10 eV on average, which passed narrowly. Most were measured by only one laboratory each, 17 have pure silicon as one side, and only three differ in tin, by up to 10%. The four barriers for electrons all join silicon to alloys with at most 35% germanium, so those in germanium-rich or tin alloys are unchecked, as are junctions of germanium with its tin alloys, the (110) face and the gaps.", "properties": {"barrier for holes": {"bar": "met", "least_change_taken_as_resolved": "0.2 eV"}, "barrier for electrons": {"bar": "missed, with only four measured junctions against the six needed, though those were 0.05 eV off on average", "least_change_taken_as_resolved": "0.2 eV"}}}, "limits": "The atoms are at rest and the interfaces abrupt. Each layer is taken as coherent and uniform, whether or not it could be grown so. This method's gaps are mostly too small, by up to about 0.3 eV in cubic III–V compounds, 0.5 in cubic II–VI ones and 0.9 in ZnO, so it can close a narrow gap that is really open. Against the centre of the top levels in cells of 256 atoms, in r²SCAN without spin–orbit coupling, an alloy's valence edge was mostly within 0.04 eV, but up to 0.12 too low in alloys of very unlike anions, whose highest, partly localised level lay up to 0.18 above it. The small cell also mixes the valleys, so the conduction edge can lie 0.3 eV above the cell's lowest level, and is then uncertain by about 0.1.", "definition": "A barrier is the step in energy that a carrier meets in passing from the first layer into the second, as the mean of the superlattice's two interfaces. For electrons it is the second layer's conduction edge less the first's, and for holes the first layer's valence edge less the second's.", "barriers_eV": {"HSE06": {"electrons": -0.082, "holes": 0.165}, "HSE06 with spin–orbit coupling": {"electrons": -0.082, "holes": 0.187}}, "alignment_as_calculated": "of type II, with electrons in the second layer and holes in the first, whose edges lie 0.90 eV apart, though its smaller barrier is near enough to zero for the method's error to change the type", "first_layer": {"material": "Si0.78125Ge0.21875", "cell": "one special quasirandom structure of 32 atoms", "unstrained_a_by_Vegards_law_A": 5.48, "mean_strain_in_plane_percent": -0.64, "strain_along_growth_axis_percent": 0.28, "mean_tensile_stress_in_plane_GPa": -0.9, "mean_bond_lengths_A": {"Ge–Ge": 2.426, "Si–Ge": 2.383, "Si–Si": 2.351}, "band_gap_eV": {"HSE06": 1.021, "HSE06 with spin–orbit coupling": 0.985}, "HSE06_valleys_above_conduction_edge_eV": {"Δ": [0.0, 0.0, 0.08], "X": [0.1, 0.13, 0.15], "L": [0.87, 0.87, 0.86, 0.88], "Γ": [2.1]}, "splitting_of_top_two_valence_bands_from_its_parents_under_this_strain_eV": 0.042, "small_cells_own_highest_level_above_the_valence_edge_eV": -0.003, "structure_before_relaxing": {"cell_A": [[7.7, 0.0, 0.0], [0.0, 7.7, 0.0], [0.0, 0.0, 11.026]], "symbols": ["Si", "Si", "Si", "Si", "Si", "Si", "Si", "Si", "Si", "Si", "Ge", "Si", "Si", "Si", "Ge", "Si", "Si", "Si", "Si", "Si", "Si", "Si", "Si", "Ge", "Ge", "Si", "Si", "Si", "Ge", "Ge", "Ge", "Si"], "positions_A": [[0.0, 0.0, 0.689], [1.925, 0.0, 2.067], [1.925, 1.925, 3.446], [0.0, 1.925, 4.824], [0.0, 0.0, 6.202], [1.925, 0.0, 7.581], [1.925, 1.925, 8.959], [0.0, 1.925, 10.337], [0.0, 3.85, 0.689], [1.925, 3.85, 2.067], [1.925, 5.775, 3.446], [0.0, 5.775, 4.824], [0.0, 3.85, 6.202], [1.925, 3.85, 7.581], [1.925, 5.775, 8.959], [0.0, 5.775, 10.337], [3.85, 0.0, 0.689], [5.775, 0.0, 2.067], [5.775, 1.925, 3.446], [3.85, 1.925, 4.824], [3.85, 0.0, 6.202], [5.775, 0.0, 7.581], [5.775, 1.925, 8.959], [3.85, 1.925, 10.337], [3.85, 3.85, 0.689], [5.775, 3.85, 2.067], [5.775, 5.775, 3.446], [3.85, 5.775, 4.824], [3.85, 3.85, 6.202], [5.775, 3.85, 7.581], [5.775, 5.775, 8.959], [3.85, 5.775, 10.337]]}, "structure_after_relaxing": {"cell_A": [[7.7, 0.0, 0.0], [0.0, 7.7, 0.0], [0.0, 0.0, 10.991]], "symbols": ["Si", "Si", "Si", "Si", "Si", "Si", "Si", "Si", "Si", "Si", "Ge", "Si", "Si", "Si", "Ge", "Si", "Si", "Si", "Si", "Si", "Si", "Si", "Si", "Ge", "Ge", "Si", "Si", "Si", "Ge", "Ge", "Ge", "Si"], "positions_A": [[0.0, 0.009, 0.697], [1.917, 0.023, 2.046], [1.918, 1.914, 3.429], [0.003, 1.918, 4.798], [-0.003, 0.007, 6.172], [1.917, 0.02, 7.526], [1.893, 1.918, 8.907], [-0.0, 1.917, 10.308], [-0.004, 3.84, 0.693], [1.898, 3.826, 2.071], [1.916, 5.785, 3.435], [-0.019, 5.783, 4.828], [0.021, 3.845, 6.153], [1.898, 3.831, 7.55], [1.917, 5.782, 8.931], [0.004, 5.782, 10.355], [3.849, -0.013, 0.716], [5.783, 0.0, 2.066], [5.783, 1.918, 3.434], [3.848, 1.898, 4.773], [3.853, 0.012, 6.176], [5.783, 0.025, 7.531], [5.806, 1.894, 8.929], [3.849, 1.895, 10.279], [3.854, 3.862, 0.713], [5.803, 3.849, 2.091], [5.786, 5.782, 3.441], [3.871, 5.803, 4.804], [3.829, 3.841, 6.156], [5.804, 3.828, 7.558], [5.782, 5.811, 8.955], [3.845, 5.801, 10.331]]}}, "second_layer": {"material": "Si0.96875Ge0.03125", "cell": "one special quasirandom structure of 32 atoms", "unstrained_a_by_Vegards_law_A": 5.439, "mean_strain_in_plane_percent": 0.11, "strain_along_growth_axis_percent": -0.15, "mean_tensile_stress_in_plane_GPa": 0.3, "mean_bond_lengths_A": {"Si–Ge": 2.386, "Si–Si": 2.354}, "band_gap_eV": {"HSE06": 1.104, "HSE06 with spin–orbit coupling": 1.09}, "HSE06_valleys_above_conduction_edge_eV": {"Δ": [0.03, 0.03, 0.0], "X": [0.15, 0.15, 0.13], "L": [1.06, 1.06, 1.06, 1.06], "Γ": [2.18]}, "splitting_of_top_two_valence_bands_from_its_parents_under_this_strain_eV": 0.01, "small_cells_own_highest_level_above_the_valence_edge_eV": 0.002, "structure_before_relaxing": {"cell_A": [[7.7, 0.0, 0.0], [0.0, 7.7, 0.0], [0.0, 0.0, 10.867]], "symbols": ["Si", "Si", "Si", "Si", "Si", "Si", "Si", "Si", "Si", "Si", "Si", "Si", "Si", "Si", "Si", "Si", "Si", "Si", "Si", "Si", "Si", "Si", "Si", "Si", "Si", "Si", "Si", "Si", "Si", "Ge", "Si", "Si"], "positions_A": [[0.0, 0.0, 0.679], [1.925, 0.0, 2.038], [1.925, 1.925, 3.396], [0.0, 1.925, 4.754], [0.0, 0.0, 6.113], [1.925, 0.0, 7.471], [1.925, 1.925, 8.829], [0.0, 1.925, 10.188], [0.0, 3.85, 0.679], [1.925, 3.85, 2.038], [1.925, 5.775, 3.396], [0.0, 5.775, 4.754], [0.0, 3.85, 6.113], [1.925, 3.85, 7.471], [1.925, 5.775, 8.829], [0.0, 5.775, 10.188], [3.85, 0.0, 0.679], [5.775, 0.0, 2.038], [5.775, 1.925, 3.396], [3.85, 1.925, 4.754], [3.85, 0.0, 6.113], [5.775, 0.0, 7.471], [5.775, 1.925, 8.829], [3.85, 1.925, 10.188], [3.85, 3.85, 0.679], [5.775, 3.85, 2.038], [5.775, 5.775, 3.396], [3.85, 5.775, 4.754], [3.85, 3.85, 6.113], [5.775, 3.85, 7.471], [5.775, 5.775, 8.829], [3.85, 5.775, 10.188]]}, "structure_after_relaxing": {"cell_A": [[7.7, 0.0, 0.0], [0.0, 7.7, 0.0], [0.0, 0.0, 10.861]], "symbols": ["Si", "Si", "Si", "Si", "Si", "Si", "Si", "Si", "Si", "Si", "Si", "Si", "Si", "Si", "Si", "Si", "Si", "Si", "Si", "Si", "Si", "Si", "Si", "Si", "Si", "Si", "Si", "Si", "Si", "Ge", "Si", "Si"], "positions_A": [[0.003, 0.0, 0.684], [1.925, -0.0, 2.037], [1.925, 1.922, 3.389], [0.004, 1.922, 4.747], [0.001, 0.0, 6.11], [1.925, 0.0, 7.467], [1.925, 1.925, 8.824], [0.004, 1.921, 10.187], [-0.0, 3.85, 0.678], [1.925, 3.85, 2.036], [1.925, 5.779, 3.389], [0.004, 5.779, 4.747], [0.024, 3.85, 6.09], [1.925, 3.85, 7.466], [1.925, 5.776, 8.824], [0.004, 5.779, 10.187], [3.847, 0.0, 0.684], [5.775, 0.0, 2.037], [5.775, 1.925, 3.395], [3.846, 1.922, 4.747], [3.85, -0.0, 6.11], [5.775, -0.0, 7.468], [5.775, 1.901, 8.845], [3.847, 1.921, 10.187], [3.85, 3.85, 0.678], [5.775, 3.85, 2.037], [5.775, 5.775, 3.395], [3.846, 5.779, 4.747], [3.826, 3.85, 6.09], [5.775, 3.85, 7.467], [5.775, 5.799, 8.845], [3.847, 5.779, 10.187]]}}, "superlattice_before_relaxing": {"cell_A": [[7.7, 0.0, 0.0], [0.0, 7.7, 0.0], [0.0, 0.0, 32.778]], "symbols": ["Si", "Si", "Si", "Si", "Si", "Si", "Si", "Si", "Si", "Si", "Ge", "Si", "Si", "Si", "Ge", "Si", "Si", "Si", "Si", "Si", "Si", "Si", "Si", "Ge", "Ge", "Si", "Si", "Si", "Ge", "Ge", "Ge", "Si", "Si", "Si", "Si", "Si", "Si", "Si", "Ge", "Si", "Si", "Si", "Si", "Si", "Ge", "Si", "Si", "Si", "Si", "Si", "Si", "Si", "Si", "Si", "Si", "Si", "Si", "Si", "Si", "Si", "Si", "Si", "Si", "Si", "Si", "Si", "Si", "Si", "Si", "Si", "Si", "Si", "Si", "Si", "Si", "Si", "Si", "Ge", "Si", "Si", "Si", "Si", "Si", "Si", "Si", "Si", "Si", "Si", "Si", "Si", "Si", "Si", "Si", "Si", "Si", "Si"], "positions_A": [[0.0, 0.009, 0.697], [1.917, 0.023, 2.046], [1.918, 1.914, 3.429], [0.003, 1.918, 4.798], [7.698, 0.007, 6.172], [1.917, 0.02, 7.526], [1.893, 1.918, 8.907], [7.7, 1.917, 10.308], [7.696, 3.84, 0.693], [1.898, 3.826, 2.071], [1.916, 5.785, 3.435], [7.681, 5.783, 4.828], [0.021, 3.845, 6.153], [1.898, 3.831, 7.55], [1.917, 5.782, 8.931], [0.004, 5.782, 10.355], [3.849, 7.687, 0.716], [5.783, 0.0, 2.066], [5.783, 1.918, 3.434], [3.848, 1.898, 4.773], [3.853, 0.012, 6.176], [5.783, 0.025, 7.531], [5.806, 1.894, 8.929], [3.849, 1.895, 10.279], [3.854, 3.862, 0.713], [5.803, 3.849, 2.091], [5.786, 5.782, 3.441], [3.871, 5.803, 4.804], [3.829, 3.841, 6.156], [5.804, 3.828, 7.558], [5.782, 5.811, 8.955], [3.845, 5.801, 10.331], [0.0, 0.009, 11.688], [1.917, 0.023, 13.037], [1.918, 1.914, 14.42], [0.003, 1.918, 15.789], [7.696, 3.84, 11.684], [1.898, 3.826, 13.062], [1.916, 5.785, 14.425], [7.681, 5.783, 15.819], [3.849, 7.687, 11.707], [5.783, 0.0, 13.057], [5.783, 1.918, 14.425], [3.848, 1.898, 15.763], [3.854, 3.862, 11.704], [5.803, 3.849, 13.082], [5.786, 5.782, 14.432], [3.871, 5.803, 15.794], [0.003, 7.7, 17.17], [1.925, 7.7, 18.523], [1.925, 1.922, 19.875], [0.004, 1.922, 21.233], [0.001, 7.7, 22.597], [1.925, 7.7, 23.953], [1.925, 1.925, 25.31], [0.004, 1.921, 26.673], [7.7, 3.85, 17.165], [1.925, 3.85, 18.522], [1.925, 5.779, 19.875], [0.004, 5.779, 21.233], [0.024, 3.85, 22.576], [1.925, 3.85, 23.952], [1.925, 5.776, 25.31], [0.004, 5.779, 26.673], [3.847, 7.7, 17.17], [5.775, 7.7, 18.523], [5.775, 1.925, 19.881], [3.846, 1.922, 21.233], [3.85, 7.7, 22.597], [5.775, 7.7, 23.954], [5.775, 1.901, 25.331], [3.847, 1.921, 26.673], [3.85, 3.85, 17.165], [5.775, 3.85, 18.523], [5.775, 5.775, 19.881], [3.846, 5.779, 21.233], [3.826, 3.85, 22.576], [5.775, 3.85, 23.953], [5.775, 5.799, 25.331], [3.847, 5.779, 26.673], [0.003, 7.7, 28.032], [1.925, 7.7, 29.384], [1.925, 1.922, 30.736], [0.004, 1.922, 32.095], [7.7, 3.85, 28.026], [1.925, 3.85, 29.383], [1.925, 5.779, 30.736], [0.004, 5.779, 32.095], [3.847, 7.7, 28.032], [5.775, 7.7, 29.385], [5.775, 1.925, 30.742], [3.846, 1.922, 32.095], [3.85, 3.85, 28.026], [5.775, 3.85, 29.384], [5.775, 5.775, 30.742], [3.846, 5.779, 32.095]]}, "superlattice_after_relaxing": {"cell_A": [[7.7, 0.0, 0.0], [0.0, 7.7, 0.0], [0.0, 0.0, 32.778]], "symbols": ["Si", "Si", "Si", "Si", "Si", "Si", "Si", "Si", "Si", "Si", "Ge", "Si", "Si", "Si", "Ge", "Si", "Si", "Si", "Si", "Si", "Si", "Si", "Si", "Ge", "Ge", "Si", "Si", "Si", "Ge", "Ge", "Ge", "Si", "Si", "Si", "Si", "Si", "Si", "Si", "Ge", "Si", "Si", "Si", "Si", "Si", "Ge", "Si", "Si", "Si", "Si", "Si", "Si", "Si", "Si", "Si", "Si", "Si", "Si", "Si", "Si", "Si", "Si", "Si", "Si", "Si", "Si", "Si", "Si", "Si", "Si", "Si", "Si", "Si", "Si", "Si", "Si", "Si", "Si", "Ge", "Si", "Si", "Si", "Si", "Si", "Si", "Si", "Si", "Si", "Si", "Si", "Si", "Si", "Si", "Si", "Si", "Si", "Si"], "positions_A": [[-0.006, 0.004, 0.682], [1.92, 0.022, 2.023], [1.919, 1.911, 3.416], [0.004, 1.917, 4.79], [7.698, 0.007, 6.167], [1.917, 0.02, 7.524], [1.892, 1.917, 8.907], [7.702, 1.914, 10.311], [7.695, 3.847, 0.697], [1.901, 3.828, 2.064], [1.918, 5.789, 3.426], [7.682, 5.784, 4.82], [0.022, 3.845, 6.147], [1.897, 3.83, 7.549], [1.917, 5.783, 8.932], [0.006, 5.784, 10.361], [3.857, 7.703, 0.69], [5.781, -0.001, 2.056], [5.783, 1.916, 3.426], [3.847, 1.897, 4.765], [3.853, 0.013, 6.174], [5.784, 0.025, 7.529], [5.808, 1.893, 8.93], [3.848, 1.893, 10.281], [3.856, 3.848, 0.698], [5.8, 3.851, 2.088], [5.784, 5.784, 3.436], [3.871, 5.805, 4.8], [3.828, 3.84, 6.152], [5.806, 3.827, 7.556], [5.783, 5.812, 8.957], [3.844, 5.803, 10.335], [0.002, 0.01, 11.7], [1.92, 0.025, 13.056], [1.921, 1.922, 14.439], [-0.003, 1.921, 15.799], [7.697, 3.838, 11.687], [1.897, 3.823, 13.066], [1.916, 5.775, 14.438], [7.675, 5.778, 15.824], [3.847, 7.688, 11.715], [5.78, 0.001, 13.066], [5.779, 1.92, 14.435], [3.852, 1.925, 15.789], [3.853, 3.861, 11.707], [5.804, 3.847, 13.085], [5.784, 5.778, 14.435], [3.876, 5.774, 15.806], [-0.007, 7.705, 17.165], [1.928, 7.701, 18.503], [1.926, 1.921, 19.864], [0.006, 1.92, 21.228], [0.001, 7.7, 22.594], [1.925, 7.7, 23.953], [1.925, 1.925, 25.311], [0.004, 1.922, 26.677], [7.695, 3.845, 17.161], [1.927, 3.85, 18.509], [1.926, 5.78, 19.863], [0.004, 5.78, 21.226], [0.025, 3.851, 22.572], [1.925, 3.851, 23.952], [1.925, 5.776, 25.311], [0.005, 5.778, 26.676], [3.857, 7.703, 17.151], [5.772, 7.706, 18.523], [5.774, 1.926, 19.883], [3.844, 1.921, 21.231], [3.849, 7.7, 22.594], [5.775, 7.7, 23.953], [5.775, 1.901, 25.333], [3.846, 1.921, 26.678], [3.855, 3.847, 17.156], [5.773, 3.844, 18.52], [5.774, 5.774, 19.873], [3.846, 5.779, 21.227], [3.825, 3.851, 22.573], [5.775, 3.85, 23.952], [5.775, 5.799, 25.332], [3.845, 5.779, 26.677], [0.006, 7.7, 28.034], [1.922, 7.701, 29.398], [1.922, 1.925, 30.753], [-0.007, 1.928, 32.107], [7.701, 3.851, 28.031], [1.925, 3.85, 29.393], [1.921, 5.776, 30.753], [-0.002, 5.773, 32.114], [3.844, 7.7, 28.039], [5.778, 7.699, 29.385], [5.778, 1.923, 30.739], [3.857, 1.904, 32.09], [3.849, 3.851, 28.032], [5.775, 3.852, 29.389], [5.779, 5.778, 30.748], [3.852, 5.797, 32.097]]}, "run_times": ["r²SCAN+rVV10 relaxation of a strained layer in VASP, 2 runs (32 atoms): 703 to 1,013 s each on 16 vCPUs (AMD EPYC).", "r²SCAN and HSE06 levels of a strained layer in VASP, 2 runs (32 atoms): 842 to 930 s each on 16 vCPUs (AMD EPYC).", "r²SCAN levels of a strained layer, without and with spin–orbit coupling, in VASP, 2 runs (32 atoms): 224 to 678 s each on 16 vCPUs (AMD EPYC, Intel Xeon).", "r²SCAN relaxation of the superlattice in VASP (96 atoms): 670 s on 60 vCPUs (AMD EPYC)."]}